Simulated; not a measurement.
{"material": "amorphous Sn₆₆Zn₃₄ oxide", "family": "amorphous oxide semiconductors", "design": {"base": "Sn", "second": "Zn", "second_percent": 34, "third": null, "third_percent": 0, "fourth": null, "fourth_percent": 0}, "nominal_atomic_percent": {"O": 62.41, "Sn": 24.81, "Zn": 12.78}, "method": "One cell of this glass, which learned potentials quenched from the melt and DFT then relaxed. One cell's values scatter about the glass's. Springs kept the hot anions from pairing. So fast a quench leaves more disorder than a real glass has, and the composition may really crystallise or unmix. VASP then calculated the cells in r²SCAN+rVV10 at one k-point, without spin. A cell counts as relaxed if no force is over 0.15 eV/Å. A learned potential proposes how the ions follow a strain or a field, and directions in which it slides are pinned. That can leave one cell's modulus a fifth too high. The moduli are Voigt's averages, an upper bound. Neighbours are counted within 1.32 times the cation's usual distance to its three nearest anions, and their means are over the cations. The mean bond length averages each kind of bond's median. The formation energy is from the elements' crystals and molecules, whose runs had their own cutoff and k-meshes, with no correction. The electrons' responses are plain r²SCAN's. ε∞ is from our DFT code, by perturbation theory on a 3×3×3 mesh, with the cells as VASP had relaxed them. The ions' part of κ is VASP's, with Born charges from a finite field at one k-point. The spectrum is VASP's, of independent electrons on a 3×3×3 mesh, with the empty bands raised by HSE06's shift. Tauc's line is fitted where α is 30,000 to 200,000 per cm, and no gap is given where it ends well below the cells' lowest transitions. The index is at 633 nm, from our DFT code's ε∞, with that spectrum's dispersion.", "check_against_measurements": {"summary": "Against measurements on dense films and bulk glasses of oxides and oxynitrides, this method's mean error, and its root-mean-square error in a change, were: density 1% low and 5% (45 cases); Young's modulus 18% low and 21% (29 cases); index 1% high and 3% (34 cases); dielectric constant κ 3% low and 37% (76 cases); Tauc gap 13% low and 23% (31 cases, and 1 with no value). Over amorphous materials of all sorts, they were 1% high and 2% for 50 bond lengths, and 1% high and 13% for 53 coordination numbers. No formation energy or thermal conductivity was compared. Those cases had ε∞ from VASP's finite field at one k-point, so the index and κ with our DFT code's ε∞ haven't been compared with measurements.", "properties": {"density": {"bar": "met", "least_change_taken_as_resolved": "12%"}, "Young's modulus": {"bar": "missed, with an error in a change of 21% (23% among films), against a bar of 11% and 64% for predicting no change", "least_change_taken_as_resolved": "26%"}, "refractive index": {"bar": "missed, with an error in a change of 4.1% among films, against a bar of 3.5% and 19% for predicting no change", "least_change_taken_as_resolved": "7%"}, "dielectric constant κ": {"bar": "missed, with an error in a change of 37% (45% among films), against a bar of 15% and 90% for predicting no change", "least_change_taken_as_resolved": "57%"}, "mean bond length": {"bar": "missed, with an error in a change of 2.7% among films, against a bar of 2% and 22% for predicting no change", "least_change_taken_as_resolved": "4%"}, "mean coordination number": {"bar": "missed, with an error in a change of 13% (15% among films), against a bar of 10% and 69% for predicting no change", "least_change_taken_as_resolved": "17%"}}}, "atoms_in_the_cell": {"O": 63, "Sn": 25, "Zn": 13}, "density_g_per_cm3": 6.436, "youngs_modulus_gpa": 130.624, "mean_coordination": 5.474, "mean_bond_length_angstrom": 2.053, "formation_energy_ev_per_atom": -1.72, "static_dielectric_constant": 14.493, "refractive_index": 2.124, "tauc_gap_ev": 2.387, "bulk_modulus_gpa": 114.223, "shear_modulus_gpa": 49.879, "electronic_dielectric_constant": 4.292, "hse06_gap_between_levels_at_gamma_ev": 2.207, "failures": [], "structure_from_the_learned_potential": {"cubic_cell_side_angstrom": 10.787, "positions_angstrom": {"O": [[1.971, 5.083, 9.954], [2.626, 2.845, 2.695], [10.666, 4.68, 5.949], [0.116, 6.558, 8.01], [9.688, 6.583, 4.211], [9.897, 6.046, 0.037], [6.335, 7.744, 8.659], [1.417, 7.843, 10.251], [0.408, 10.754, 5.02], [8.107, 1.179, 2.267], [6.413, 6.464, 0.649], [7.92, 3.602, 4.441], [4.068, 4.063, 0.921], [2.218, 2.968, 8.226], [5.742, 3.137, 3.201], [4.816, 1.671, 7.347], [5.671, 0.534, 4.514], [2.562, 5.671, 6.838], [1.283, 2.522, 10.742], [7.41, 10.243, 10.625], [4.542, 9.956, 9.331], [8.398, 1.26, 5.338], [1.691, 8.337, 5.06], [2.661, 9.964, 1.189], [7.585, 8.594, 5.495], [8.066, 3.077, 7.5], [9.262, 9.626, 3.698], [8.938, 8.245, 9.437], [6.644, 2.057, 9.551], [7.982, 10.07, 7.582], [0.204, 2.331, 6.698], [10.274, 3.803, 9.082], [8.609, 8.086, 1.462], [2.674, 2.629, 5.346], [2.453, 8.447, 7.722], [3.003, 0.331, 3.999], [0.468, 0.861, 2.309], [3.97, 1.654, 10.194], [9.198, 3.556, 0.833], [3.885, 7.124, 9.379], [10.53, 2.737, 4.003], [10.356, 10.004, 0.178], [5.267, 0.701, 1.664], [4.527, 5.651, 3.646], [9.586, 1.389, 9.688], [5.538, 4.22, 6.119], [1.631, 0.3, 9.437], [8.399, 6.191, 7.03], [0.622, 8.029, 2.192], [6.689, 8.889, 2.975], [5.084, 8.751, 0.872], [6.991, 6.25, 3.327], [2.437, 0.357, 6.911], [4.778, 9.851, 6.405], [10.532, 10.719, 7.74], [10.089, 8.604, 6.428], [7.633, 4.876, 9.611], [4.85, 4.316, 8.909], [4.264, 8.374, 3.7], [0.967, 4.971, 1.858], [4.776, 7.211, 6.264], [3.486, 6.725, 1.559], [2.044, 5.682, 4.11]], "Sn": [[1.67, 3.923, 6.47], [9.16, 10.257, 5.697], [0.542, 1.773, 8.569], [0.276, 4.342, 0.131], [6.192, 4.724, 4.378], [1.467, 1.677, 3.946], [1.958, 6.637, 8.589], [9.128, 10.267, 9.274], [7.97, 8.024, 7.469], [8.312, 7.821, 3.608], [5.636, 0.485, 10.499], [5.376, 7.271, 2.326], [3.234, 7.018, 5.045], [4.562, 8.479, 7.839], [4.008, 0.849, 5.707], [6.022, 3.175, 7.714], [3.229, 8.249, 0.251], [1.194, 9.593, 6.616], [2.919, 4.871, 2.418], [8.422, 3.023, 9.651], [3.279, 3.514, 9.933], [10.397, 7.974, 0.454], [7.046, 1.743, 3.812], [1.241, 0.438, 0.561], [9.386, 3.11, 5.741]], "Zn": [[3.412, 0.616, 8.575], [5.779, 9.212, 4.864], [8.047, 10.073, 1.893], [9.713, 2.267, 2.296], [4.376, 2.371, 1.985], [4.101, 10.171, 2.63], [8.094, 5.5, 0.695], [9.344, 5.644, 8.672], [5.694, 5.897, 9.648], [6.986, 8.258, 10.646], [10.214, 6.571, 6.113], [0.53, 9.344, 3.574], [0.442, 6.329, 3.175]]}}, "structure_relaxed_by_dft": {"cubic_cell_side_angstrom": 10.758, "positions_angstrom": {"O": [[1.961, 5.072, 9.925], [2.617, 2.822, 2.686], [10.644, 4.678, 5.931], [0.117, 6.556, 7.983], [9.645, 6.553, 4.184], [9.874, 6.029, 0.029], [6.326, 7.722, 8.643], [1.411, 7.835, 10.216], [0.397, 10.735, 5.013], [8.088, 1.197, 2.247], [6.39, 6.424, 0.663], [7.898, 3.611, 4.423], [4.057, 4.062, 0.917], [2.214, 2.962, 8.197], [5.722, 3.145, 3.174], [4.803, 1.657, 7.34], [5.65, 0.546, 4.504], [2.571, 5.663, 6.825], [1.284, 2.522, 10.729], [7.399, 10.215, 10.588], [4.529, 9.927, 9.308], [8.359, 1.265, 5.316], [1.683, 8.31, 5.047], [2.659, 9.945, 1.186], [7.559, 8.573, 5.475], [8.05, 3.06, 7.476], [9.241, 9.606, 3.676], [8.921, 8.216, 9.405], [6.626, 2.043, 9.537], [7.949, 10.056, 7.561], [0.198, 2.316, 6.667], [10.252, 3.786, 9.05], [8.58, 8.057, 1.449], [2.685, 2.625, 5.326], [2.453, 8.427, 7.698], [2.979, 0.304, 4.003], [0.464, 0.846, 2.313], [3.956, 1.644, 10.197], [9.158, 3.555, 0.831], [3.879, 7.098, 9.36], [10.502, 2.738, 3.998], [10.326, 9.983, 0.18], [5.278, 0.694, 1.672], [4.503, 5.629, 3.643], [9.559, 1.386, 9.66], [5.517, 4.172, 6.094], [1.623, 0.302, 9.41], [8.368, 6.163, 6.991], [0.636, 8.006, 2.178], [6.664, 8.878, 2.957], [5.078, 8.722, 0.861], [6.957, 6.247, 3.337], [2.42, 0.359, 6.889], [4.77, 9.822, 6.392], [10.504, 10.678, 7.73], [10.047, 8.58, 6.408], [7.605, 4.863, 9.574], [4.833, 4.302, 8.878], [4.245, 8.345, 3.701], [0.961, 4.952, 1.86], [4.784, 7.178, 6.253], [3.461, 6.709, 1.563], [2.03, 5.64, 4.125]], "Sn": [[1.676, 3.92, 6.44], [9.122, 10.236, 5.668], [0.538, 1.769, 8.535], [0.276, 4.332, 0.131], [6.171, 4.716, 4.367], [1.458, 1.665, 3.945], [1.956, 6.622, 8.569], [9.098, 10.239, 9.249], [7.95, 8.001, 7.441], [8.286, 7.807, 3.588], [5.622, 0.47, 10.477], [5.357, 7.25, 2.322], [3.227, 6.992, 5.043], [4.558, 8.453, 7.823], [3.997, 0.845, 5.696], [6.01, 3.158, 7.701], [3.219, 8.227, 0.253], [1.181, 9.566, 6.599], [2.91, 4.85, 2.421], [8.397, 3.013, 9.627], [3.269, 3.503, 9.905], [10.368, 7.953, 0.45], [7.02, 1.752, 3.787], [1.239, 0.445, 0.562], [9.356, 3.115, 5.726]], "Zn": [[3.401, 0.62, 8.555], [5.764, 9.193, 4.843], [8.027, 10.064, 1.876], [9.697, 2.272, 2.29], [4.366, 2.359, 1.951], [4.089, 10.148, 2.635], [8.076, 5.468, 0.704], [9.319, 5.623, 8.631], [5.676, 5.878, 9.626], [6.989, 8.218, 10.627], [10.198, 6.563, 6.08], [0.543, 9.328, 3.553], [0.443, 6.311, 3.175]]}}, "run_times": ["melt and quench on the learned potential PET-MAD-S 1.6 (101 atoms): 5,783 s on 16 vCPUs (AMD EPYC).", "r²SCAN response to a field in our DFT code, 4 runs (101 atoms): 28 to 29 s each on one H100."]}